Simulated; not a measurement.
{"step": "Ru(Me-amd)2(CO)2* + H* → Ru(Me-amd)(CO)2* + HMe-amd*", "abbreviations": {"HMe-amd": "N,N'-dimethylacetamidine, C4H10N2", "Me-amd": "N,N'-dimethylacetamidinate, C4H9N2"}, "face": "RuAl(100)", "about": "Part of a network of reactions for the thermal atomic layer deposition of RuAl on itself. The slab was cut from the crystal at rev-vdW-DF2's lattice (a = 2.993 Å), and is 8.8 Å thick, with its lowest 57% of atoms held and Al outermost. In rev-vdW-DF2 it had the lowest surface energy of 8 endings of 5 low-index faces that aren't polar, each in its smallest cell, at chemical potentials midway between those of the film's equilibria with its two neighbouring solids. In rev-vdW-DF2's tests of this slab with Cl, CO and an adatom, a finer k-mesh than the energies' moved an energy of adsorption by up to 0.02 eV (0.9%), a wider cell (where the site was the same) by 0.02 eV (0.9%), and more held layers by 0.02 eV (1.2%), where the percentages are of those energies' mean size.", "method": "Plane-wave PAW DFT in our DFT code. rev-vdW-DF2 made the structures and vibrations, from starts that learned potentials proposed, and r²SCAN+rVV10, optB88-vdW and RPBE are single points on those structures. optB88-vdW is close kin to rev-vdW-DF2, so their agreement shows little, and RPBE has no dispersion, so it binds large fragments too weakly. A star marks what is adsorbed. Each fragment is alone in its cell on a clean face, where a film that grows is crowded and rough. Energies are electronic, with no zero-point energy unless they say so. The slab is Al72Ru54, with its lowest 72 atoms held, in a cell of 1.61 nm² by 30 Å, with a dipole correction. Its k-mesh is 2×2 shifted for structures and 3×3 for energies, which are extrapolated from a Gaussian smearing of 0.2 eV. Each energy had a search for lower electronic states. rev-vdW-DF2's also tested for a magnet, and the other methods have spin only where it found one. Reactants and products are each at their lowest found, and apart, from runs that aren't among those timed here. For a metal complex that any cycle doses, a whole silane, H2, O2, O3 and N2O, that is only among the forms in which it lands from the gas.", "search": "The learned potential PET-MAD began 64 scans, and refined the lowest. Another learned potential climbed from 32 copies of the lowest tops.", "known_errors": ["Against 9 binding energies of H, O and small molecules on Ru, Rh and Ir, derived from measurements, the mean absolute error was 0.33 eV (29% of the mean size) in rev-vdW-DF2, 0.49 (43%) in r²SCAN+rVV10, 0.33 (29%) in optB88-vdW and 0.29 (25%) in RPBE. In rev-vdW-DF2, all of them were too strong. RPBE's error is mostly that of NH₃ and two alkanes, which it binds too weakly or not at all. In rev-vdW-DF2, 7 differences between them of over 0.2 eV (0.61 on average) were 25% off, and 100% had the right sign. So rev-vdW-DF2 missed our pass mark (0.2 eV and 25%, with differences under 50% off and 85% right in sign). Trends between faces are barely tested. No measured case had a halogen, a precursor or a large ligand, or was on Mo or a compound.", "In all 26 whole reactions that were checked against tabulated enthalpies (of metal halides, carbonyls and RuO₄), all four methods put the way from the gaseous precursor to the film too far uphill, by a mean 1.6 to 1.9 eV a molecule (47% to 57% of the mean size). Their spread doesn't show this error, and how it's shared among the steps is unknown.", "A random 162 steps were searched again on PET-MAD alone, about three times as hard and from another seed. In rev-vdW-DF2 its top was over 0.1 eV lower (about 14% of a typical barrier) in 24, and that much higher in 11. Only 10 of the lower ones were converged saddles that lead to the products, and those were at most 0.5 eV lower.", "As a test of the program alone, VASP made r²SCAN+rVV10 single points on the same structures for 1099 steps of smaller fragments without spin. Its barriers differed from our DFT code's by a mean 0.004 eV (0.6% of their mean size), and by at most 0.03."], "outcome": "Its barrier is unknown, which doesn't show that the step is slow. DFT converged no saddle on the lowest proposed path, and gave no sound estimate of its top.", "reaction_energy_eV": {"rev-vdW-DF2": -2.97, "r²SCAN+rVV10": -3.16, "optB88-vdW": -2.75, "RPBE": -2.48, "range": "0.68 eV, 24% of their mean size (0.41 eV without RPBE)", "signs": "agree"}, "notes": ["Ru(Me-amd)2(CO)2* is taken as it lands from the gas, with no full bond from its Ru to the slab. A form with one may be much lower, and may be the one in which it lands on another face.", "Whatever has over nine atoms other than H is in a wider cell than the rest. Each energy is taken against its own cell's clean slab."], "run_times": ["a search for a fragment's poses with the learned potential PET-MAD (161 atoms): 1,604 s on 16 vCPUs (AMD EPYC).", "a search for a step's saddles with the learned potential PET-MAD (162 atoms): 10,122 s on 16 vCPUs (Intel Xeon).", "rev-vdW-DF2 search for a saddle and its ends in our DFT code, with the learned potential PET-MAD choosing the steps (162 atoms): 4,315 s on 16 vCPUs (AMD EPYC).", "rev-vdW-DF2 relaxation of a slab in our DFT code (126 atoms): 84 s on 16 vCPUs (AMD EPYC).", "rev-vdW-DF2 single point on a slab in our DFT code, with a search for lower electronic states, 2 runs (126 atoms): 59 to 556 s each on 16 vCPUs (AMD EPYC).", "r²SCAN+rVV10 single point on a slab in our DFT code, with a search for lower electronic states (126 atoms): 273 s on 16 vCPUs (AMD EPYC).", "optB88-vdW single point on a slab in our DFT code, with a search for lower electronic states (126 atoms): 100 s on 16 vCPUs (AMD EPYC).", "RPBE single point on a slab in our DFT code, with a search for lower electronic states (126 atoms): 68 s on 16 vCPUs (AMD EPYC).", "searches for saddles and their ends with a learned potential, and not DFT (162 atoms): 38 s on one shared H100.", "rev-vdW-DF2 relaxation of a held top in our DFT code, with the learned potential PET-MAD choosing the steps (162 atoms): 511 s on 16 vCPUs (Intel Xeon)."]}